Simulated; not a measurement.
{"formula": "Fe2Nb2O7", "space_group": "C2/m", "property": "effective masses", "method": {"name": "r²SCAN+U without spin–orbit coupling or phonons, as the bare bands' conductivity masses, averaged over each edge's carriers at 300 K", "program": "The DFT code and BoltzTraP2 26.3.1"}, "notes": ["A carrier's mass is the harmonic mean over directions.", "The distance to the next band is the least at one k-point, among the states within 0.1 eV of the edge.", "The moments are held in their order, which a real crystal may have lost at 300 K. Another order, even of nearly the same energy, can halve or double a heavy mass.", "Values are capped at 50 mₑ. A heavier mass is only rough, and the interpolation's noise can make it far too light.", "These masses can depend strongly on the U, and with the same U two codes differed by a quarter in one of our tests. Real carriers in such a crystal may hop as small polarons, which are left out.", "The remaining notes are on the crystal's structure and ground state.", "In our tests on oxides, the gap in r²SCAN with a U missed measured ones by 0.5 eV on average, and was about as often too wide as too narrow.", "r²SCAN+U can choose the wrong magnetic order, or give one to a crystal that really has none."], "caution": "Some of these results are doubtful; see the notes after them.", "values": {"electron_mass_mₑ": 2.3, "electron_masses_by_direction_mₑ": {"at 15° from [10−1]": 2.1, "at 2° from [101]": 2.2, "along b": 2.6}, "electron_density_of_states_mass_mₑ": 2.4, "effective_density_of_conduction_states_at_300_K_per_cm3": 9.2e+19, "distance_to_the_next_conduction_band_of_its_spin_eV": 0.18, "hole_mass_mₑ": 15, "hole_masses_by_direction_mₑ": {"along b": 5.6, "at 19° from the normal to the ab plane": "over 50", "at 19° from a": "over 50"}, "hole_density_of_states_mass_mₑ": 13, "effective_density_of_valence_states_at_300_K_per_cm3": 1.2e+21, "distance_to_the_next_valence_band_of_its_spin_eV": 0.06}, "structure": {"cell": {"a": 6.61, "b": 8.908, "c": 5.254, "beta": 100.19}, "sites": [["Fe", "4g", 0, 0.3086, 0], ["Nb", "4i", 0.2572, 0, 0.3918], ["O", "2c", 0, 0, 0.5], ["O", "4i", 0.4336, 0, 0.7234], ["O", "8j", 0.2322, 0.1737, 0.1992]], "relaxed_in": "r²SCAN+U (U = 2.5 eV on Fe)", "starting_structure": "a calculated one from the Open Quantum Materials Database"}, "ground_state": {"method": "r²SCAN+U", "program": "dft", "energy_above_hull_meV_per_atom": 62, "magnetic_order": "antiferromagnetic"}, "notes_on_the_results": {"notes": ["Holes: 5.61 mₑ along b, 60 at 19° from the normal to the ab plane and 240 at 19° from a, with a harmonic mean of 15.1. Their density-of-states mass, with all bands and valleys, is 13.1 mₑ. At the edge's own wavevector, the next band of its spin lies 0.15 eV lower. Among the states within 0.1 eV of the edge, that vertical distance falls to about 0.06 eV.", "The magnetic cell is twice as large as the crystal's primitive cell. That folds the bands, so the next band can be the same one, brought from another wavevector.", "The remaining notes are on the crystal's structure and ground state.", "The lowest calculated mixture of competing phases rests on the fitted energy of Fe, with which that metal's compounds are usually off by 0.1 eV for each of its atoms, and seldom by over 0.3. Alloys and other metal-rich compounds of Fe are left out in r²SCAN+U, and one of them might lower the mixture."], "on_the_method": {"known_error": "We have no test on magnets or on bands as narrow as its holes', whose masses depend strongly on the functional and the U, and whose real carriers often hop as small polarons."}}, "run_times": {"this_property": ["r²SCAN+U single point with band energies, 5 runs (22 atoms, 144 k-points, spin-polarised): from 29 s (bands at 54 k-points) to 75 s (bands at 320 k-points) on 16 vCPUs (AMD EPYC), summing to 5.0 min.", "BoltzTraP2, band interpolation and Boltzmann transport (22 atoms, 12 bands, 497 irreducible k-points): 8 s on 4 vCPUs (AMD EPYC).", "Together these used 80 vCPU-minutes."]}}